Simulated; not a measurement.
{"formula": "TaNbB2", "space_group": "Amm2", "property": "electric field gradients and quadrupole couplings", "method": {"name": "r²SCAN", "program": "dft", "known_error": "In our tests on 74 crystals, 83 quadrupole couplings of various elements lay typically 10% from the measured ones, and within 25% four times in five, though small ones can be far off."}, "notes": ["The gradients are for atoms at rest. Vzz is the tensor's principal value of largest size. A coupling is the size of eQVzz/h, for the isotope's tabulated quadrupole moment Q (Stone, IAEA, INDC(NDS)-0833, 2021). A site's number counts its element's sites in the structure's order.", "Spin–orbit coupling is left out, which can move the gradients at and beside Ta. In our tests it moved some heavy elements' by next to nothing, and Bi's in Bi₂Se₃ by over half."], "caution": "Some of these results are doubtful; see the notes after them.", "values": {"sites": {"Ta": {"Vzz_1e21_V_per_m2": 5.92, "asymmetry": 0.09, "isotope": "181Ta", "quadrupole_coupling_size_MHz": 454, "highest_NQR_line_MHz": 97.2}, "Nb": {"Vzz_1e21_V_per_m2": 2.59, "asymmetry": 0.1, "isotope": "93Nb", "quadrupole_coupling_size_MHz": 20.0, "highest_NQR_line_MHz": 3.33}, "B1": {"Vzz_1e21_V_per_m2": -0.32, "asymmetry": 0.81, "Vzz_axis": "along b", "isotope": "11B", "quadrupole_coupling_size_MHz": 0.318, "highest_NQR_line_MHz": 0.176}, "B2": {"Vzz_1e21_V_per_m2": -0.31, "asymmetry": 0.84, "Vzz_axis": "along b", "isotope": "11B", "quadrupole_coupling_size_MHz": 0.307, "highest_NQR_line_MHz": 0.171}}}, "structure": {"cell": {"a": 3.161, "b": 3.288, "c": 8.713}, "sites": [["Ta", "2a", 0, 0, 0], ["Nb", "2b", 0.5, 0, 0.2907], ["B", "2a", 0, 0, 0.7041], ["B", "2b", 0.5, 0, 0.5857]], "relaxed_in": "r²SCAN", "starting_structure": "a calculated one from the Alexandria database"}, "ground_state": {"method": "r²SCAN", "program": "dft", "energy_above_hull_meV_per_atom": 0, "magnetic_order": "none"}, "notes_on_the_results": {"notes": ["By Löwdin's projections, B1's p orbital along the axis of Vzz holds 0.93 electrons, and the two across it 0.85 each on average; B2's p orbital along the axis of Vzz holds 0.93 electrons, and the two across it 0.86 each on average. These counts move charge from anions to cations, so they compare only between sites with like neighbours, and to about 0.03 electron. In our tests an imbalance of under 0.2 electron followed the gradient poorly.", "At Ta and Nb, a coarser mesh of k-points may change the gradient by up to a quarter, or by 0.04 × 10²¹ V/m² where it is small.", "Where the asymmetry is near 1, Vzz's sign and axis say little."]}, "run_times": {"this_property": ["r²SCAN single point with electric field gradients, 2 runs (4 atoms): 12 s (9,000 k-points) and 20 s (22,308 k-points) on 16 vCPUs (AMD EPYC).", "r²SCAN single point (4 atoms, 4,480 k-points): 20 s on 4 vCPUs (AMD EPYC).", "Together these used 9.9 vCPU-minutes."]}}